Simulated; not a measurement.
{"formula": "Bi4SiSe7", "space_group": "P-3m1", "property": "lattice thermal conductivity", "of": {"temperature_K": 300}, "method": {"name": "harmonic phonons by finite displacements in r²SCAN+rVV10", "program": "Our DFT code for the forces and phonopy 4.13 for the interpolation, with our own scripts for the force constants and sums", "known_error": "In our tests of r²SCAN, 11 of 136 crystals with a measured structure had an imaginary mode, and in 7 crystals whose lowest mode was at 20i to 73i cm⁻¹, VASP's lay within 9 cm⁻¹ of it."}, "notes": ["The vibrations are calculated without spin–orbit coupling, which can shift them with such heavy atoms.", "The remaining notes are on the crystal's structure and ground state.", "The ground state's two gaps alone don't show whether spin–orbit coupling has inverted the bands.", "Without spin–orbit coupling, the gap in r²SCAN+rVV10 of a compound of Pb, Bi or Po can be far wider than the real one, as it is in PbTe and Bi₂Te₃.", "With spin–orbit coupling a gap in r²SCAN+rVV10 is usually too narrow, unless the bands are inverted, so it needn't be nearer the real one than the gap without."], "caution": "Some of these results are doubtful; see the notes after them.", "structure": {"cell": {"a": 4.093, "c": 22.798}, "sites": [["Bi", "2d", "1/3", "2/3", 0.152], ["Bi", "2d", "1/3", "2/3", 0.4143], ["Si", "1a", 0, 0, 0], ["Se", "1b", 0, 0, 0.5], ["Se", "2c", 0, 0, 0.2214], ["Se", "2d", "1/3", "2/3", 0.655], ["Se", "2d", "1/3", "2/3", 0.9355]], "relaxed_in": "r²SCAN+rVV10", "starting_structure": "a calculated one from the Alexandria database"}, "values": {"conductivity_W_per_m_K": null}, "ground_state": {"method": "r²SCAN+rVV10", "program": "our DFT code", "energy_above_hull_meV_per_atom": 112, "magnetic_order": "none"}, "notes_on_the_results": {"notes": ["No conductivity was calculated, since the Boltzmann equation needs every phonon to be real.", "There are imaginary modes at 4 of the 4 wavevectors that were calculated. The lowest calculated mode is 101i cm⁻¹ at L. It has 71% of its kinetic energy on Si and 25% on Se, and moves the atoms mostly perpendicular to c. Si moves furthest. So the crystal would distort at 0 K, unless zero-point motion prevents it. Heat can make such a structure stable, which harmonic phonons can't show."]}, "run_times": {"this_property": ["Our DFT code, r²SCAN+rVV10 single point (12 atoms, 200 k-points): 26 s on 4 vCPUs (AMD EPYC).", "Our DFT code, r²SCAN+rVV10 single point, 46 runs: from 23 s (12 atoms, 200 k-points) to 82 s (24 atoms, 100 k-points) on 16 vCPUs (AMD EPYC), summing to 42 min.", "Our DFT code, r²SCAN DFPT permittivity and Born charges with their ground state (12 atoms, 144 k-points, 441-point k-mesh for the density and further k-points of its own for the field's response): 78 s on 16 vCPUs (AMD EPYC).", "phonopy, phonon spectrum and thermal properties from given force constants (12 atoms): 6 s on 4 vCPUs (Intel Xeon).", "phonopy, phonon density of states from given force constants (12 atoms): 3 s on 4 vCPUs (Intel Xeon).", "Together these used 12 vCPU-hours."]}}